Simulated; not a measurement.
{"formula": "Pd3Ga7", "space_group": "Im-3m", "property": "optical response and colour of a metal", "method": {"name": "r²SCAN", "program": "dft", "known_error": "In our tests on 21 metals, its reflectance near 633 nm missed the measured one by 4 percentage points in the median, but by 19 to 28 in copper, TiN and AuAl₂, and in an earlier test by 38 in VN."}, "notes": ["The spectrum is that of independent particles, without local fields or spin–orbit coupling. The free electrons' damping isn't calculated, but taken as 0.1 eV. The transitions between bands are smeared by 0.1 eV, and their lifetimes, which would smooth peaks and dips, are left out.", "A reflectance is a flat surface's at normal incidence, and the colour is that of its mirror reflection in daylight. They and ε are means over polarisations. The film is free-standing and has that mean ε, and the sunlight is AM1.5G. The sphere is far smaller than the wavelength, and a value for a range is a mean over photon energy.", "The lowest plasmon is taken as the first energy at which ε₁ rises through zero with an ε₂ under 2, or under 5 if that zero is sharp. The strongest peak of energy loss can lie far higher. Over 8 eV ε₁ often grazes zero, so the plasmon can be many eV wide, and another zero could have counted. Its energy hasn't been tested against measurement."], "structure": {"cell": {"a": 8.78}, "sites": [["Pd", "12e", 0.3437, 0, 0], ["Ga", "12d", 0.25, 0, 0.5], ["Ga", "16f", 0.1638, 0.1638, 0.1638]], "relaxed_in": "r²SCAN", "starting_structure": "a calculated one from the Materials Project"}, "values": {"unscreened_plasma_energy_of_free_electrons_eV": 5.21, "lowest_plasmon_eV": 14.15, "interband_onset_eV": null, "reflectance_percent": {"450 nm": 65, "550 nm": 63, "633 nm": 67, "650 nm": 67}, "permittivity_at_633_nm": {"ε1": -11, "ε2": 29}, "interband_ε2": {"0.5 eV": 38, "0.75 eV": 36, "1 eV": 31, "1.25 eV": 42, "1.5 eV": 35, "2 eV": 28, "3 eV": 16, "5 eV": 5.8}, "plasmonic_quality_−ε1/ε2_at_633_nm": 0.36, "colour_CIELAB": {"L*": 84, "a*": 2, "b*": 0, "C*": 2}, "sunlight_absorbed_by_an_opaque_piece_percent": 34, "daylight_through_a_10_nm_film_percent": 16, "absorption_of_a_small_sphere_in_water_um2_per_um3": {"400 to 700 nm": 12, "700 to 1350 nm": 3.8}, "mean_interband_ε2_from_800_to_2500_nm": 35}, "ground_state": {"method": "r²SCAN", "program": "dft", "energy_above_hull_meV_per_atom": 0, "magnetic_order": "none"}, "notes_on_the_results": {"notes": ["The mean ε₁ first rises through zero at 1.04 eV, but with an ε₂ of 34 that is too damped to count as a plasmon. The lowest zero that is sharp, or has little loss, is the plasmon at 14.15 eV.", "The mean ε₂ of the transitions between bands is already over 1 at 0.3 eV, the lowest energy that is looked at, so no onset is given. A clear window, in which it stays under 1 just above the plasmon, is looked for only where the plasmon lies under 5 eV.", "The absorption of a small sphere of it in water has no strong, clear peak between 0.5 and 5 eV, but rises to 92 μm² per μm³ by 5 eV. The sphere's plasmon needs ε₁ near −3.5 and a small ε₂."]}, "run_times": {"this_property": ["r²SCAN single point with independent-particle optics (20 atoms, 6×6×6 k-mesh, 130 empty bands): 27 min on 4 vCPUs (AMD EPYC)."]}}